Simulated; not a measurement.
{"formula": "FeV5(PO4)6", "space_group": "P1", "property": "electric field gradients and quadrupole couplings", "method": {"name": "r²SCAN+U (U = 2.5 eV on Fe and 1 eV on V)", "program": "dft", "known_error": "In our tests on 74 crystals, none a known magnet or with a U, 83 quadrupole couplings lay typically 10% from the measured ones, but small ones can be far off, and in four salts with nearly degenerate d orbitals Fe's Mössbauer splittings were mostly 1.6 to 3 times too large."}, "notes": ["The gradients are for atoms at rest. Vzz is the tensor's principal value of largest size. A coupling is the size of eQVzz/h, for the isotope's tabulated quadrupole moment Q (Stone, IAEA, INDC(NDS)-0833, 2021). A site's number counts its element's sites in the structure's order.", "The gradients are those of the magnetic state, whose order, uneven filling of the orbitals or slight distortion can give a site a gradient or an asymmetry that the structure's symmetry forbids. Where it makes a site's atoms differ, the largest is given. An NQR line leaves out the hyperfine field of that order, which would split it.", "The remaining notes are on the crystal's structure and ground state.", "In our tests on oxides, the gap in r²SCAN with a U missed measured ones by 0.5 eV on average, and was about as often too wide as too narrow.", "r²SCAN+U can choose the wrong magnetic order, or give one to a crystal that really has none.", "With a U, an order of the d orbitals can distort a crystal far more than it really does."], "caution": "Some of these results are doubtful; see the notes after them.", "values": {"sites": {"Fe": {"Vzz_1e21_V_per_m2": 2.55, "asymmetry": 0.29}, "V1": {"Vzz_1e21_V_per_m2": 6.71, "asymmetry": 0.97, "Vzz_axis": "at 51° to its shortest bond (to O)", "isotope": "51V", "quadrupole_coupling_size_MHz": 8.44, "highest_NQR_line_MHz": 1.63}, "V2": {"Vzz_1e21_V_per_m2": -7.63, "asymmetry": 0.43, "Vzz_axis": "at 69° to its shortest bond (to O)", "isotope": "51V", "quadrupole_coupling_size_MHz": 9.59, "highest_NQR_line_MHz": 2.02}, "V3": {"Vzz_1e21_V_per_m2": -6.63, "asymmetry": 0.96, "Vzz_axis": "at 84° to its shortest bond (to O)", "isotope": "51V", "quadrupole_coupling_size_MHz": 8.33, "highest_NQR_line_MHz": 1.61}, "V4": {"Vzz_1e21_V_per_m2": 6.75, "asymmetry": 0.97, "isotope": "51V", "quadrupole_coupling_size_MHz": 8.49, "highest_NQR_line_MHz": 1.63}, "V5": {"Vzz_1e21_V_per_m2": -7.64, "asymmetry": 0.42, "Vzz_axis": "at 70° to its shortest bond (to O)", "isotope": "51V", "quadrupole_coupling_size_MHz": 9.6, "highest_NQR_line_MHz": 2.02}, "P1": {"Vzz_1e21_V_per_m2": 2.3, "asymmetry": 0.44}, "P2": {"Vzz_1e21_V_per_m2": 2.66, "asymmetry": 0.67}, "P3": {"Vzz_1e21_V_per_m2": 2.6, "asymmetry": 0.73}, "P4": {"Vzz_1e21_V_per_m2": 2.41, "asymmetry": 0.42}, "P5": {"Vzz_1e21_V_per_m2": 2.41, "asymmetry": 0.48}, "P6": {"Vzz_1e21_V_per_m2": 2.7, "asymmetry": 0.75}, "O1": {"Vzz_1e21_V_per_m2": 10.2, "asymmetry": 0.1, "isotope": "17O", "quadrupole_coupling_size_MHz": 6.33, "highest_NQR_line_MHz": 1.9}, "O2": {"Vzz_1e21_V_per_m2": 9.67, "asymmetry": 0.46, "isotope": "17O", "quadrupole_coupling_size_MHz": 5.99, "highest_NQR_line_MHz": 1.73}, "O3": {"Vzz_1e21_V_per_m2": 9.7, "asymmetry": 0.47, "isotope": "17O", "quadrupole_coupling_size_MHz": 6.0, "highest_NQR_line_MHz": 1.73}, "O4": {"Vzz_1e21_V_per_m2": 10.1, "asymmetry": 0.13, "isotope": "17O", "quadrupole_coupling_size_MHz": 6.22, "highest_NQR_line_MHz": 1.86}, "O5": {"Vzz_1e21_V_per_m2": 10.2, "asymmetry": 0.11, "isotope": "17O", "quadrupole_coupling_size_MHz": 6.28, "highest_NQR_line_MHz": 1.88}, "O6": {"Vzz_1e21_V_per_m2": 10.1, "asymmetry": 0.62, "isotope": "17O", "quadrupole_coupling_size_MHz": 6.26, "highest_NQR_line_MHz": 1.76}, "O7": {"Vzz_1e21_V_per_m2": 10.0, "asymmetry": 0.6, "isotope": "17O", "quadrupole_coupling_size_MHz": 6.2, "highest_NQR_line_MHz": 1.75}, "O8": {"Vzz_1e21_V_per_m2": 10.0, "asymmetry": 0.13, "isotope": "17O", "quadrupole_coupling_size_MHz": 6.2, "highest_NQR_line_MHz": 1.86}, "O9": {"Vzz_1e21_V_per_m2": 10.1, "asymmetry": 0.14, "isotope": "17O", "quadrupole_coupling_size_MHz": 6.24, "highest_NQR_line_MHz": 1.86}, "O10": {"Vzz_1e21_V_per_m2": 9.94, "asymmetry": 0.61, "isotope": "17O", "quadrupole_coupling_size_MHz": 6.15, "highest_NQR_line_MHz": 1.74}, "O11": {"Vzz_1e21_V_per_m2": 10.2, "asymmetry": 0.63, "isotope": "17O", "quadrupole_coupling_size_MHz": 6.31, "highest_NQR_line_MHz": 1.77}, "O12": {"Vzz_1e21_V_per_m2": 9.77, "asymmetry": 0.14, "isotope": "17O", "quadrupole_coupling_size_MHz": 6.05, "highest_NQR_line_MHz": 1.81}, "O13": {"Vzz_1e21_V_per_m2": 10.0, "asymmetry": 0.15, "isotope": "17O", "quadrupole_coupling_size_MHz": 6.19, "highest_NQR_line_MHz": 1.85}, "O14": {"Vzz_1e21_V_per_m2": 9.76, "asymmetry": 0.48, "isotope": "17O", "quadrupole_coupling_size_MHz": 6.04, "highest_NQR_line_MHz": 1.74}, "O15": {"Vzz_1e21_V_per_m2": 9.67, "asymmetry": 0.49, "isotope": "17O", "quadrupole_coupling_size_MHz": 5.98, "highest_NQR_line_MHz": 1.72}, "O16": {"Vzz_1e21_V_per_m2": 10.1, "asymmetry": 0.14, "isotope": "17O", "quadrupole_coupling_size_MHz": 6.25, "highest_NQR_line_MHz": 1.87}, "O17": {"Vzz_1e21_V_per_m2": 9.72, "asymmetry": 0.14, "isotope": "17O", "quadrupole_coupling_size_MHz": 6.02, "highest_NQR_line_MHz": 1.8}, "O18": {"Vzz_1e21_V_per_m2": 10.3, "asymmetry": 0.65, "isotope": "17O", "quadrupole_coupling_size_MHz": 6.35, "highest_NQR_line_MHz": 1.78}, "O19": {"Vzz_1e21_V_per_m2": 9.94, "asymmetry": 0.61, "isotope": "17O", "quadrupole_coupling_size_MHz": 6.15, "highest_NQR_line_MHz": 1.74}, "O20": {"Vzz_1e21_V_per_m2": 10.1, "asymmetry": 0.11, "isotope": "17O", "quadrupole_coupling_size_MHz": 6.27, "highest_NQR_line_MHz": 1.88}, "O21": {"Vzz_1e21_V_per_m2": 10.1, "asymmetry": 0.15, "isotope": "17O", "quadrupole_coupling_size_MHz": 6.24, "highest_NQR_line_MHz": 1.86}, "O22": {"Vzz_1e21_V_per_m2": 10.2, "asymmetry": 0.64, "isotope": "17O", "quadrupole_coupling_size_MHz": 6.31, "highest_NQR_line_MHz": 1.77}, "O23": {"Vzz_1e21_V_per_m2": 10.0, "asymmetry": 0.62, "isotope": "17O", "quadrupole_coupling_size_MHz": 6.2, "highest_NQR_line_MHz": 1.74}, "O24": {"Vzz_1e21_V_per_m2": 9.83, "asymmetry": 0.13, "isotope": "17O", "quadrupole_coupling_size_MHz": 6.08, "highest_NQR_line_MHz": 1.82}}}, "structure": {"cell": {"a": 8.268, "b": 8.383, "c": 8.384, "alpha": 61.37, "beta": 61.98, "gamma": 62.05}, "sites": [["Fe", "1a", 0, 0, 0], ["V", "1a", 0.2122, 0.2126, 0.2123], ["V", "1a", 0.3541, 0.3541, 0.3526], ["V", "1a", 0.4995, 0.4944, 0.4935], ["V", "1a", 0.7109, 0.7126, 0.7127], ["V", "1a", 0.8556, 0.8536, 0.8546], ["P", "1a", 0.1056, 0.4005, 0.8075], ["P", "1a", 0.308, 0.8961, 0.6035], ["P", "1a", 0.4015, 0.81, 0.1043], ["P", "1a", 0.6063, 0.3067, 0.8975], ["P", "1a", 0.8078, 0.1021, 0.3971], ["P", "1a", 0.9011, 0.6057, 0.3091], ["O", "1a", 0.0308, 0.2464, 0.8498], ["O", "1a", 0.1023, 0.9122, 0.7579], ["O", "1a", 0.108, 0.4512, 0.2934], ["O", "1a", 0.1778, 0.3592, 0.9627], ["O", "1a", 0.2489, 0.8483, 0.0284], ["O", "1a", 0.2598, 0.4156, 0.6045], ["O", "1a", 0.2924, 0.1009, 0.4489], ["O", "1a", 0.3506, 0.7436, 0.5316], ["O", "1a", 0.3581, 0.9631, 0.1757], ["O", "1a", 0.4175, 0.6054, 0.2584], ["O", "1a", 0.4512, 0.2905, 0.1011], ["O", "1a", 0.4612, 0.8574, 0.6792], ["O", "1a", 0.5329, 0.3477, 0.743], ["O", "1a", 0.6027, 0.2562, 0.4114], ["O", "1a", 0.6079, 0.7942, 0.9509], ["O", "1a", 0.6773, 0.4627, 0.8574], ["O", "1a", 0.7496, 0.5259, 0.3509], ["O", "1a", 0.7602, 0.1039, 0.9144], ["O", "1a", 0.7932, 0.9487, 0.6006], ["O", "1a", 0.8477, 0.0292, 0.2452], ["O", "1a", 0.86, 0.6752, 0.4629], ["O", "1a", 0.9155, 0.7588, 0.1057], ["O", "1a", 0.9512, 0.6033, 0.7909], ["O", "1a", 0.9621, 0.1787, 0.3533]], "relaxed_in": "r²SCAN+U (U = 2.5 eV on Fe and 1 eV on V)", "starting_structure": "a calculated one from the Materials Project"}, "ground_state": {"method": "r²SCAN+U", "program": "dft", "energy_above_hull_meV_per_atom": 49, "magnetic_order": "ferrimagnetic", "kind_of_order_is_decided_in_this_method": false}, "notes_on_the_results": {"notes": ["By Löwdin's projections, V2's d orbitals hold 3.12 electrons, and dxy + dx²−y² − (dxz + dyz)/2 − dz² is −0.44, with z along the axis of Vzz; V4's d orbitals hold 3.18 electrons, and dxy + dx²−y² − (dxz + dyz)/2 − dz² is +0.46, with z along the axis of Vzz; V5's d orbitals hold 3.12 electrons, and dxy + dx²−y² − (dxz + dyz)/2 − dz² is −0.43, with z along the axis of Vzz. These counts move charge from anions to cations, so they compare only between sites with like neighbours, and to about 0.03 electron. A positive imbalance makes Vzz more positive, but uneven p orbitals, which aren't counted, often outweigh it.", "Where the asymmetry is near 1, Vzz's sign and axis say little.", "The remaining notes are on the crystal's structure and ground state.", "The crystal's relaxation began in space group R3 with 36 atoms in the primitive cell, and didn't keep that symmetry.", "The magnetic order is undecided, since the runs disagree on how the lowest states rank.", "The electrons with a U may settle in several states, and this is the lowest that a search found in this cell."]}, "run_times": {"this_property": ["r²SCAN+U single point with electric field gradients (36 atoms, 120 k-points, spin-polarised): 3.6 min on 16 vCPUs (AMD EPYC).", "r²SCAN+U single point (36 atoms, 120 k-points, spin-polarised): 4.3 min on 16 vCPUs (AMD EPYC).", "Together these used 2.1 vCPU-hours."]}}